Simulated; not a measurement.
{"formula": "CaMg14Co", "space_group": "Pm", "property": "relaxed structure and formation energy", "method": {"name": "r²SCAN", "program": "dft", "known_error": "On magnetic metals in our tests, it missed measured formation enthalpies by 0.08 eV per atom and volumes by 2% on average. Its competing phases and elements may have used any of our builds. Put on one zero, their energies agreed within 0.13 meV per atom in nine of ten, but about one magnetic run in fifty ended in another state."}, "notes": ["A learned potential took the relaxation's first steps, and DFT finished it. No distortion of lower symmetry was looked for, except any that an order of spins or orbitals brings, so the crystal may be unstable against one.", "The hull is built from a list of measured and predicted phases of these elements, in the same method. Most of those were relaxed by a learned potential and then loosely by DFT, which in a few left the potential's cell as it was.", "In our tests the cohesive energies of 22 transition metals missed by 0.4 eV per atom on average, and a compound carries its elements' errors in proportion.", "The states at the Fermi level are averaged over about 0.1 eV.", "A label such as Mg1 counts that element's sites, in the structure's order.", "r²SCAN puts the magnetic metals Cr, Fe and Co too low in energy beside many of their compounds, so one that has been made can seem unstable, most of all where that element is among its competing phases. In our tests, the formation energies of CoSb, Co₂P, Zr₂Co, HfCo₂, FeGe, FeSi and Cr₃Si lay about 0.1 to 0.2 eV per atom above measured ones, but those of Pt's alloys with Cr or Fe (CrPt₃, FePt, FePt₃ and Fe₃Pt) lay about as far below.", "r²SCAN can give a metal moments that are too large, or that the real one lacks, and can choose the wrong order."], "caution": "Some of these results are doubtful; see the notes after them.", "values": {"formation_energy_eV_per_atom": 0.073, "energy_above_hull_meV_per_atom": 98, "cohesive_energy_eV_per_atom": 1.85, "band_gap_eV": 0.0, "states_at_fermi_level_per_eV_per_atom": 0.39, "unenhanced_sommerfeld_coefficient_mJ_per_K2_per_mol_of_atoms": 0.92, "density_g_per_cm3": 2.01, "volume_Å3_per_atom": 22.65, "magnetic_order": "ferromagnetic", "kind_of_order_is_decided_in_this_method": false, "net_moment_μB_per_formula_unit": 1.59, "dimensions_of_bonding": 3, "is_polar": true, "nearest_neighbours_Å": {"Mg–Co": 2.87, "Mg–Mg": 2.95, "Ca–Co": 3.12}, "neighbours": {"Ca": "2 Co at 3.12 Å and 12 Mg at 3.16 to 3.67 Å", "Mg1": "1 Co at 2.90 Å, 8 Mg at 2.95 to 3.38 Å and 2 Ca at 3.16 and 3.23 Å", "Mg2": "2 Co at 2.88 and 3.47 Å, 8 Mg at 3.07 to 3.21 Å and 2 Ca at 3.33 and 3.36 Å [distorted anticuboctahedron]", "Mg3": "12 Mg at 3.06 to 3.37 Å [anticuboctahedron]", "Mg4, Mg5 and Mg6": "12 Mg at 3.04 to 3.38 Å [anticuboctahedron]", "Mg7": "11 Mg at 3.05 to 3.49 Å and 1 Ca at 3.22 Å", "Mg8": "1 Co at 2.87 Å, 10 Mg at 2.95 to 3.52 Å and 1 Ca at 3.43 Å [anticuboctahedron]", "Mg9": "10 Mg at 3.04 to 3.49 Å and 1 Ca at 3.16 Å", "Mg10": "1 Co at 2.91 Å, 11 Mg at 3.11 to 3.52 Å and 1 Ca at 3.67 Å", "Co": "7 Mg (6 at 2.87 to 2.91 and 1 at 3.47 Å) and 2 Ca at 3.12 Å"}, "lowest_mixture_of_other_formulas": [{"formula": "Mg", "share_of_atoms": 0.75}, {"formula": "CaMg2", "space_group": "P6_3/mmc", "share_of_atoms": 0.188, "formation_energy_eV_per_atom": -0.131, "structure_is_from": "the Materials Project"}, {"formula": "Co", "share_of_atoms": 0.062}], "energy_above_that_mixture_meV_per_atom": 98}, "structure": {"cell": {"a": 6.235, "b": 10.238, "c": 6.324, "beta": 116.14}, "sites": [["Ca", "1a", 0, 0, 0], ["Mg", "1a", 0.0853, 0, 0.5312], ["Mg", "1a", 0.5432, 0, 0.4636], ["Mg", "1b", 0.0654, 0.5, 0.4758], ["Mg", "1b", 0.0659, 0.5, 0.9694], ["Mg", "1b", 0.5634, 0.5, 0.9643], ["Mg", "1b", 0.5645, 0.5, 0.4528], ["Mg", "2c", 0.2458, 0.2582, 0.2996], ["Mg", "2c", 0.2524, 0.2423, 0.8085], ["Mg", "2c", 0.7284, 0.2611, 0.7682], ["Mg", "2c", 0.7363, 0.2275, 0.2685], ["Co", "1a", 0.4958, 0, 0.9898]], "relaxed_in": "r²SCAN", "before_relaxation": {"source": "a calculated one from the Alexandria database", "space_group": "Amm2", "cell": {"a": 10.328, "b": 6.239, "c": 11.256}, "sites": [["Ca", "2a", 0, 0, 0], ["Mg", "2b", 0.5, 0, 0.0195], ["Mg", "2b", 0.5, 0, 0.5151], ["Mg", "4c", 0.2104, 0, 0.3688], ["Mg", "4c", 0.2623, 0, 0.8498], ["Mg", "4d", 0, 0.2365, 0.7452], ["Mg", "4e", 0.5, 0.2447, 0.2667], ["Mg", "8f", 0.247, 0.2438, 0.6038], ["Co", "2a", 0, 0, 0.533]]}}, "notes_on_the_results": {"notes": ["The crystal's relaxation began in space group Amm2 with 16 atoms in the primitive cell, and didn't keep that symmetry.", "The formation energy is relative to fcc Ca, hcp Mg and ferromagnetic fcc Co (lower in r²SCAN than its usual form).", "Another structure of this formula, one from the Materials Project in space group Amm2, lies 5 meV per atom above the crystal, which counts as a tie, and has nearly the same volume.", "The magnetic order is undecided, since an order that lay near or below parallel spins in rougher runs has no final run on this structure."]}, "run_times": {"relaxation_and_ground_state": ["The learned potential PET-OMat, first guess at the structure, which DFT may not use (16 atoms): 9 s on 4 vCPUs (AMD EPYC).", "r²SCAN single point, 2 runs (16 atoms): 42 s (108 k-points, light settings) and 95 s (32 k-points, spin-polarised) on 4 vCPUs (Intel Xeon).", "r²SCAN single point, 21 runs (spin-polarised): from 10 s (16 atoms, 108 k-points, light settings) to 11 min (32 atoms, 384 k-points) on 16 vCPUs, summing to 36 min.", "r²SCAN relaxation, 5 runs (spin-polarised): from 74 s (16 atoms, 120 k-points, 5 steps) to 12 min (32 atoms, 384 k-points, 4 steps) on 16 vCPUs, summing to 22 min.", "r²SCAN single point (32 atoms, 324 k-points, spin-polarised): 23 min on 32 vCPUs (Intel Xeon).", "r²SCAN single point, 2 runs (spin-polarised): 52 s (16 atoms, 108 k-points, light settings) and 24 min (32 atoms, 320 k-points) on 16 vCPUs (Intel Xeon).", "r²SCAN single point with band energies (16 atoms, 660 k-points, bands at 232 k-points, spin-polarised): 83 s on 16 vCPUs (AMD EPYC).", "Together these used 35 vCPU-hours."]}}